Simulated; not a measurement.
{"material": "amorphous Si₆₃C₃₇ at 2.449 g/cm³", "family": "covalent amorphous films", "design": {"base": "C", "second": "Si", "second_percent": 63, "third": null, "third_percent": 0, "fourth": null, "fourth_percent": 0, "packing": 98}, "nominal_atomic_percent": {"C": 37.0, "Si": 63.0}, "method": "One cell of this glass, which learned potentials quenched from the melt and DFT then relaxed. One cell's values scatter about the glass's. Springs hindered gas molecules from forming while it was hot, and where there is Si they also hinder any O from bonding to C or H. The density is an input. So fast a quench leaves far more dangling bonds than a real film has, and the composition may really crystallise or unmix. VASP then calculated the cells in r²SCAN+rVV10 at one k-point, without spin. A cell counts as relaxed if no force is over 0.15 eV/Å. A learned potential proposes how the ions follow a strain or a field, and directions in which it slides are pinned. That can leave one cell's modulus a fifth too high. The moduli are Voigt's averages, an upper bound. Neighbours are counted within 0.4 Å of the sum of their covalent radii but not across four-membered rings, and their means are over the atoms other than hydrogen. The mean bond length averages each kind of bond's median, and leaves out bonds to hydrogen. The formation energy is from the elements' crystals and molecules, whose runs had their own cutoff and k-meshes, with no correction. The electrons' responses are plain r²SCAN's. ε∞ and the Born charges are from our DFT code, by perturbation theory on a 6×6×6 mesh, and the ions' part of κ from its r²SCAN+rVV10 forces at one k-point, all with the cells as VASP had relaxed them. VASP's spectrum, of independent electrons on a 2×2×2 mesh, serves only to test each cell's gap and ε∞. No index is given.", "check_against_measurements": {"summary": "Against measurements on deposited films, at their measured densities, this method's mean error, and its root-mean-square error in a change, were: Young's modulus 15% high and 31% (9 cases, and 4 with no value); index 31% high and 76% (10 cases, and 7 with no value); dielectric constant κ 4% low and 23% (13 cases, and 1 with no value). Over amorphous materials of all sorts, they were 1% high and 2% for 50 bond lengths, and 1% high and 13% for 53 coordination numbers. The index did no better than predicting no change. No formation energy or thermal conductivity was compared. Those cases had ε∞, the Born charges and the forces from VASP, so κ with our DFT code's hasn't been compared with measurements.", "properties": {"Young's modulus": {"bar": "missed, with an error in a change of 31%, against a bar of 22% and 143% for predicting no change", "least_change_taken_as_resolved": "37%"}, "dielectric constant κ": {"bar": "missed, with an error in a change of 23%, against a bar of 15% and 40% for predicting no change", "least_change_taken_as_resolved": "27%"}, "mean bond length": {"bar": "missed, with an error in a change of 2.7% among films, against a bar of 2% and 22% for predicting no change", "least_change_taken_as_resolved": "4%"}, "mean coordination number": {"bar": "missed, with an error in a change of 13% (15% among films), against a bar of 10% and 69% for predicting no change", "least_change_taken_as_resolved": "17%"}}, "failed": {"refractive index": "an error in a change of 76%, against a bar of 3.5% and 18% for predicting no change"}}, "atoms_in_the_cell": {"C": 37, "Si": 63}, "density_g_per_cm3": 2.449, "youngs_modulus_gpa": 171.022, "mean_coordination": 3.9, "mean_bond_length_angstrom": 2.035, "formation_energy_ev_per_atom": 0.258, "pressure_gpa": -3.923, "static_dielectric_constant": 15.882, "bulk_modulus_gpa": 88.787, "shear_modulus_gpa": 72.531, "electronic_dielectric_constant": 11.742, "hse06_gap_between_levels_at_gamma_ev": 0.754, "failures": [], "structure_from_the_learned_potential": {"cubic_cell_side_angstrom": 11.45, "positions_angstrom": {"C": [[5.624, 1.141, 10.341], [5.48, 3.294, 8.188], [6.92, 5.728, 8.864], [2.438, 3.234, 9.53], [2.585, 11.208, 10.02], [4.585, 4.429, 2.427], [9.615, 7.689, 9.485], [10.266, 3.092, 6.391], [6.404, 6.213, 0.44], [2.261, 9.975, 7.003], [10.798, 3.554, 9.489], [7.457, 8.106, 7.428], [3.832, 0.973, 7.76], [2.749, 8.173, 9.359], [4.996, 4.157, 10.933], [9.582, 5.437, 0.478], [8.123, 1.543, 4.853], [4.935, 10.04, 8.618], [7.733, 10.325, 9.892], [7.573, 3.892, 6.115], [9.805, 0.752, 9.993], [7.7, 1.253, 7.767], [2.99, 3.375, 6.588], [7.177, 10.467, 5.443], [2.88, 6.838, 6.243], [9.695, 10.302, 7.427], [0.81, 5.107, 7.541], [3.615, 5.618, 8.715], [0.891, 5.823, 10.498], [9.59, 5.739, 7.229], [0.767, 1.263, 7.849], [11.284, 7.703, 0.949], [3.035, 6.443, 0.529], [7.815, 3.299, 10.286], [0.348, 8.14, 7.051], [0.302, 9.911, 9.53], [5.45, 1.809, 5.394]], "Si": [[2.282, 2.757, 4.939], [0.971, 4.457, 9.355], [2.426, 8.822, 3.457], [9.53, 3.844, 10.871], [6.025, 6.754, 4.222], [4.134, 4.028, 9.344], [10.706, 6.721, 10.833], [4.177, 1.283, 4.053], [4.617, 8.451, 9.536], [8.602, 11.237, 4.366], [11.262, 1.753, 9.427], [7.903, 5.876, 1.53], [8.419, 9.693, 2.561], [4.407, 10.324, 3.3], [6.839, 0.722, 6.048], [11.26, 6.45, 6.621], [8.758, 11.4, 8.687], [8.438, 6.761, 8.302], [4.301, 0.185, 9.395], [2.62, 5.209, 7.106], [1.783, 8.141, 1.085], [10.617, 4.246, 7.762], [2.587, 6.522, 10.123], [10.969, 5.962, 1.814], [2.211, 8.135, 7.467], [6.899, 0.022, 11.217], [6.298, 8.033, 11.377], [1.442, 11.008, 8.429], [10.053, 9.216, 0.918], [9.224, 4.687, 5.698], [5.198, 6.56, 8.313], [10.694, 8.933, 8.383], [5.019, 2.614, 2.313], [8.7, 1.706, 11.255], [5.437, 9.713, 5.321], [8.229, 7.43, 3.363], [3.342, 6.841, 4.489], [6.585, 4.561, 7.479], [10.896, 10.909, 10.903], [6.734, 2.226, 9.129], [4.795, 2.393, 0.072], [2.411, 2.823, 11.416], [8.474, 8.746, 10.644], [6.827, 2.906, 4.672], [0.938, 9.478, 5.698], [4.568, 2.404, 6.867], [6.709, 9.657, 8.522], [8.624, 2.327, 6.475], [5.965, 7.561, 6.376], [3.986, 10.655, 7.031], [2.9, 4.742, 3.297], [6.37, 4.645, 3.148], [4.666, 5.458, 0.828], [10.22, 6.208, 4.169], [1.669, 5.109, 0.95], [0.123, 1.739, 6.097], [6.245, 9.917, 1.527], [1.332, 0.83, 11.039], [10.541, 11.007, 5.782], [8.117, 9.644, 6.75], [1.93, 9.456, 10.418], [2.377, 2.176, 7.984], [6.686, 4.829, 10.519]]}}, "structure_relaxed_by_dft": {"cubic_cell_side_angstrom": 11.45, "positions_angstrom": {"C": [[5.625, 1.151, 10.33], [5.477, 3.298, 8.18], [6.938, 5.725, 8.887], [2.464, 3.235, 9.533], [2.579, 11.208, 10.019], [4.563, 4.416, 2.431], [9.616, 7.697, 9.486], [10.274, 3.091, 6.39], [6.397, 6.222, 0.451], [2.262, 9.988, 6.993], [10.815, 3.564, 9.498], [7.445, 8.086, 7.435], [3.84, 0.963, 7.744], [2.737, 8.182, 9.347], [4.995, 4.164, 10.932], [9.578, 5.444, 0.466], [8.139, 1.548, 4.847], [4.935, 10.039, 8.615], [7.74, 10.333, 9.905], [7.581, 3.917, 6.114], [9.784, 0.774, 9.994], [7.691, 1.255, 7.752], [3.0, 3.382, 6.587], [7.18, 10.47, 5.427], [2.866, 6.843, 6.255], [9.704, 10.316, 7.426], [0.826, 5.119, 7.548], [3.633, 5.632, 8.717], [0.893, 5.833, 10.504], [9.596, 5.728, 7.24], [0.767, 1.271, 7.85], [11.293, 7.691, 0.957], [3.023, 6.444, 0.533], [7.812, 3.27, 10.29], [0.339, 8.152, 7.043], [0.298, 9.928, 9.525], [5.458, 1.815, 5.381]], "Si": [[2.28, 2.768, 4.922], [0.98, 4.476, 9.35], [2.42, 8.807, 3.44], [9.538, 3.837, 10.87], [6.008, 6.776, 4.175], [4.145, 4.044, 9.334], [10.707, 6.732, 10.822], [4.158, 1.27, 4.072], [4.598, 8.464, 9.527], [8.587, 11.229, 4.347], [11.255, 1.757, 9.436], [7.922, 5.882, 1.533], [8.416, 9.68, 2.552], [4.407, 10.3, 3.31], [6.844, 0.725, 6.037], [11.267, 6.444, 6.672], [8.748, 11.398, 8.69], [8.442, 6.767, 8.3], [4.303, 0.185, 9.387], [2.638, 5.21, 7.113], [1.785, 8.121, 1.079], [10.629, 4.238, 7.768], [2.581, 6.536, 10.119], [10.969, 5.937, 1.816], [2.204, 8.151, 7.47], [6.889, 0.002, 11.21], [6.279, 8.039, 11.359], [1.443, 11.016, 8.424], [10.046, 9.197, 0.914], [9.239, 4.7, 5.702], [5.215, 6.581, 8.351], [10.684, 8.947, 8.375], [5.004, 2.613, 2.311], [8.674, 1.721, 11.277], [5.445, 9.702, 5.333], [8.242, 7.424, 3.398], [3.289, 6.827, 4.502], [6.657, 4.508, 7.547], [10.878, 10.911, 10.897], [6.737, 2.223, 9.114], [4.82, 2.403, 0.063], [2.4, 2.812, 11.416], [8.464, 8.751, 10.656], [6.847, 2.904, 4.67], [0.94, 9.492, 5.684], [4.575, 2.403, 6.861], [6.725, 9.668, 8.513], [8.633, 2.334, 6.474], [5.969, 7.514, 6.373], [3.992, 10.648, 7.033], [2.882, 4.739, 3.305], [6.392, 4.64, 3.12], [4.651, 5.46, 0.831], [10.249, 6.201, 4.183], [1.644, 5.089, 0.913], [0.12, 1.725, 6.085], [6.222, 9.898, 1.519], [1.331, 0.824, 11.04], [10.53, 11.001, 5.772], [8.098, 9.658, 6.775], [1.919, 9.45, 10.422], [2.385, 2.172, 7.981], [6.691, 4.825, 10.536]]}}, "run_times": ["melt and quenches on learned NEPs in LAMMPS, and an anneal on PET-MAD-S 1.6, 6 runs (100 atoms): 3,416 to 4,203 s each on 4 vCPUs (AMD EPYC).", "r²SCAN response to a field in our DFT code (100 atoms): 80 s on one H100.", "r²SCAN+rVV10 force constants in our DFT code, along moves proposed by the learned potential PET-MAD-S 1.6 (100 atoms): 381 s on 8 vCPUs (Intel Xeon)."]}